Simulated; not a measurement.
{"material": "amorphous Sc₀.₉Al₀.₁O₁.₅ on GaAs", "family": "amorphous insulators on silicon, germanium and other cubic channels", "design": {"channel": "GaAs", "host": "Sc", "guest": "Al", "share": 0.1, "nitrogen": 0}, "what": "one periodic stack of amorphous Sc₀.₉Al₀.₁O₁.₅ and GaAs(001), with two interfaces", "formula": "Al5Ga48Sc49As40O93", "method": "A stack is periodic, with two abrupt interfaces on GaAs(001), and has no native oxide, interlayer, hydrogen or fixed charge. Both of the channel's faces end in Ga. The insulator has just enough extra anions to take the electrons of the faces' cut bonds. The insulator was melted and quenched between the faces by the learned potential PET-MAD, with every mass set to 25 u, under restraints that keep the channel whole, its back bonds free of anions, the anions apart and the film unpolarised. Then r²SCAN relaxed it for up to about eight steps at one k-point, with the channel's inner planes held, and lined up the two sides by the potentials at their atoms. The insulator's edges are medians over 6 cells of the glass alone, which PET-MAD quenched and r²SCAN relaxed. They are from PBE0 with 1/ε∞ of exact exchange, in one snapshot of PET-MAD's zero-point and 300 K vibrations. The channel's edges are HSE06's at r²SCAN's lattice, with the valence edge raised as spin–orbit coupling raises r²SCAN's. The code is our DFT code, but for the channel's lattice and spin–orbit shift and the glass's ε∞, which are VASP's.", "check_against_measurements": {"summary": "This method failed its check, against internal photoemission from one group on 12 channels and photoemission from seven groups on silicon. Between channels, a change in the insulator's conduction edge over the channel's valence edge was 0.68 eV off (root mean square), where 0.5 was allowed and predicting no change gives 0.70. A change of insulator was 0.69 eV off for electrons, against 0.64, and 0.87 for holes, against 0.92. Without silica, both were about twice as far off as predicting no change. Against internal photoemission, the conduction edges of insulators other than silica lay 0.5 eV too low on silicon, on average, and 0.5 eV too high on germanium. Barriers for holes were 0.7 eV too high on average, and Al₂O₃'s and HfO₂'s on silicon 0.9 to 2.3 eV too high. Nine of the alloy channels weren't compared, SiGe among them. The channel's gap, which the barrier for electrons subtracts, is unchecked, as are the density, the permittivity and the bonds.", "properties": {}}, "caveats": ["The potential feels no long-range field, and it sets where the ions near the interface end up, and so the interface's dipole. Melting eight pairs again in r²SCAN moved their mean barriers by up to 0.7 eV, and the standard errors leave that out.", "A stack has a gap if r²SCAN gives it over 0.3 eV at its one k-point. The others are averaged in, and the mean is unsound if they are the majority.", "By our own rule, a cell is partly crystallised if its cations' strongest Bragg peak is over half a perfect crystal's. Glassy ones have 0.15 to 0.4 of it, and some lie between.", "The hybrid's gaps of these glasses can miss those of real films by about 2 eV either way. Silica's is 9.9 eV against a measured 8.9 (Afanas'ev and Stesmans, 2000)."], "this_stack": {"electron_barrier_ev": 1.886, "hole_barrier_ev": 2.842, "r2scan_gap_at_one_k_point_ev": 1.734}, "mean_of_all_stacks": {"electron_barrier_ev": 2.293, "hole_barrier_ev": 2.436, "percent_with_a_gap": 90.0}, "partly_crystallised": false, "strongest_bragg_peak_of_the_cations": 0.213, "mean_atom_of_the_channel_faces": {"bonds_to_insulator_anions": 1.938, "bonds_to_insulator_cations": 0.125, "bonds_along_the_face": 0.0, "share_with_under_four_bonds": 0.062}, "largest_force_left_ev_angstrom": 0.043, "quench_ps": 14.1, "structure_from_learned_potential": {"lattice_angstrom": [[11.336, 0.0, 0.0], [0.0, 11.336, 0.0], [0.0, 0.0, 31.342]], "sites_fractional": [["Ga", 0.9878, 0.9952, 0.458], ["Ga", 0.2997, 0.2828, 0.4586], ["Ga", 0.9847, 0.4831, 0.4536], ["Ga", 0.2895, 0.7711, 0.4567], ["Ga", 0.4991, 0.982, 0.4532], ["Ga", 0.7609, 0.2811, 0.4489], ["Ga", 0.492, 0.5066, 0.4541], ["Ga", 0.7962, 0.77, 0.4508], ["As", 0.1358, 0.3723, 0.4131], ["As", 0.3867, 0.1294, 0.4109], ["As", 0.134, 0.8811, 0.4138], ["As", 0.3784, 0.6323, 0.4063], ["As", 0.6246, 0.3916, 0.406], ["As", 0.8747, 0.128, 0.4101], ["As", 0.6381, 0.8723, 0.4092], ["As", 0.8868, 0.6235, 0.4049], ["Ga", 0.0062, 0.2505, 0.3645], ["Ga", 0.2528, 0.005, 0.3645], ["Ga", 0.0107, 0.7557, 0.3632], ["Ga", 0.2493, 0.5017, 0.3635], ["Ga", 0.5049, 0.2541, 0.3624], ["Ga", 0.7527, 0.0039, 0.3626], ["Ga", 0.5067, 0.7525, 0.362], ["Ga", 0.7536, 0.5076, 0.3605], ["As", 0.125, 0.125, 0.3165], ["As", 0.375, 0.375, 0.3165], ["As", 0.125, 0.625, 0.3165], ["As", 0.375, 0.875, 0.3165], ["As", 0.625, 0.125, 0.3165], ["As", 0.875, 0.375, 0.3165], ["As", 0.625, 0.625, 0.3165], ["As", 0.875, 0.875, 0.3165], ["Ga", 0.0, 0.0, 0.2713], ["Ga", 0.25, 0.25, 0.2713], ["Ga", 0.0, 0.5, 0.2713], ["Ga", 0.25, 0.75, 0.2713], ["Ga", 0.5, 0.0, 0.2713], ["Ga", 0.75, 0.25, 0.2713], ["Ga", 0.5, 0.5, 0.2713], ["Ga", 0.75, 0.75, 0.2713], ["As", 0.125, 0.375, 0.2261], ["As", 0.375, 0.125, 0.2261], ["As", 0.125, 0.875, 0.2261], ["As", 0.375, 0.625, 0.2261], ["As", 0.625, 0.375, 0.2261], ["As", 0.875, 0.125, 0.2261], ["As", 0.625, 0.875, 0.2261], ["As", 0.875, 0.625, 0.2261], ["Ga", 0.0, 0.25, 0.1808], ["Ga", 0.25, 0.0, 0.1808], ["Ga", 0.0, 0.75, 0.1808], ["Ga", 0.25, 0.5, 0.1808], ["Ga", 0.5, 0.25, 0.1808], ["Ga", 0.75, 0.0, 0.1808], ["Ga", 0.5, 0.75, 0.1808], ["Ga", 0.75, 0.5, 0.1808], ["As", 0.125, 0.125, 0.1356], ["As", 0.375, 0.375, 0.1356], ["As", 0.125, 0.625, 0.1356], ["As", 0.375, 0.875, 0.1356], ["As", 0.625, 0.125, 0.1356], ["As", 0.875, 0.375, 0.1356], ["As", 0.625, 0.625, 0.1356], ["As", 0.875, 0.875, 0.1356], ["Ga", 0.9956, 0.0049, 0.0855], ["Ga", 0.2464, 0.2532, 0.0896], ["Ga", 0.9921, 0.5028, 0.0906], ["Ga", 0.2457, 0.7558, 0.0904], ["Ga", 0.5041, 0.9957, 0.0898], ["Ga", 0.7535, 0.252, 0.0857], ["Ga", 0.4945, 0.5008, 0.0889], ["Ga", 0.7458, 0.7584, 0.0906], ["As", 0.1173, 0.3807, 0.0461], ["As", 0.3705, 0.1147, 0.0461], ["As", 0.1325, 0.8833, 0.0381], ["As", 0.3567, 0.6229, 0.0463], ["As", 0.6213, 0.3827, 0.0399], ["As", 0.8755, 0.1298, 0.0348], ["As", 0.6306, 0.8799, 0.0408], ["As", 0.8529, 0.6248, 0.0445], ["Ga", 0.0242, 0.2542, 0.9932], ["Ga", 0.2941, 0.9808, 0.9894], ["Ga", 0.0197, 0.7174, 0.012], ["Ga", 0.2105, 0.5189, 0.9974], ["Ga", 0.5072, 0.2256, 0.004], ["Ga", 0.7281, 0.0267, 0.9866], ["Ga", 0.4902, 0.7445, 0.0063], ["Ga", 0.6955, 0.5443, 0.9906], ["O", 0.1046, 0.292, 0.6564], ["Sc", 0.826, 0.5588, 0.6228], ["Al", 0.2044, 0.424, 0.8619], ["O", 0.2791, 0.9305, 0.7448], ["Al", 0.1449, 0.607, 0.5289], ["O", 0.7933, 0.7102, 0.587], ["O", 0.7583, 0.2317, 0.9064], ["O", 0.5317, 0.283, 0.577], ["Sc", 0.7506, 0.8172, 0.8999], ["O", 0.9411, 0.1125, 0.6378], ["O", 0.3626, 0.8597, 0.842], ["O", 0.9914, 0.487, 0.6233], ["O", 0.9053, 0.6791, 0.7926], ["O", 0.9795, 0.2058, 0.779], ["Sc", 0.5375, 0.8119, 0.8277], ["Sc", 0.313, 0.3622, 0.6709], ["O", 0.4363, 0.2687, 0.9524], ["O", 0.3079, 0.2963, 0.6062], ["Sc", 0.3591, 0.5894, 0.7566], ["Sc", 0.2405, 0.6737, 0.8597], ["O", 0.7871, 0.0067, 0.7392], ["O", 0.1236, 0.5486, 0.881], ["Sc", 0.2007, 0.0844, 0.5322], ["O", 0.5542, 0.978, 0.81], ["O", 0.4987, 0.3115, 0.6653], ["O", 0.8716, 0.4625, 0.7669], ["O", 0.2033, 0.2778, 0.8815], ["Sc", 0.455, 0.9236, 0.5474], ["Sc", 0.5834, 0.25, 0.916], ["O", 0.488, 0.7168, 0.7664], ["Sc", 0.3745, 0.3679, 0.5506], ["O", 0.4574, 0.1629, 0.7663], ["O", 0.675, 0.665, 0.8432], ["O", 0.7757, 0.9639, 0.9351], ["O", 0.3225, 0.1147, 0.6676], ["O", 0.2906, 0.4606, 0.9529], ["Sc", 0.8058, 0.2983, 0.7914], ["Sc", 0.6703, 0.6275, 0.5403], ["Sc", 0.6373, 0.779, 0.6215], ["Sc", 0.4414, 0.1748, 0.6238], ["O", 0.1085, 0.4658, 0.7272], ["O", 0.1105, 0.1065, 0.7163], ["Sc", 0.1451, 0.1129, 0.6483], ["O", 0.7327, 0.4724, 0.5691], ["Sc", 0.4044, 0.8641, 0.9112], ["O", 0.6723, 0.4966, 0.7295], ["O", 0.4642, 0.5087, 0.5837], ["Sc", 0.0623, 0.5429, 0.7798], ["O", 0.9653, 0.8833, 0.7044], ["O", 0.1195, 0.9347, 0.6441], ["O", 0.7834, 0.5529, 0.9422], ["O", 0.0377, 0.0721, 0.5068], ["O", 0.4923, 0.2244, 0.8602], ["Sc", 0.4063, 0.6442, 0.5481], ["O", 0.5527, 0.0276, 0.5063], ["Sc", 0.6398, 0.0889, 0.7663], ["Sc", 0.1491, 0.8262, 0.701], ["O", 0.0756, 0.7254, 0.5584], ["O", 0.3589, 0.6929, 0.908], ["O", 0.7473, 0.1457, 0.8179], ["O", 0.2881, 0.227, 0.5145], ["O", 0.7808, 0.6957, 0.5025], ["O", 0.0301, 0.9308, 0.7922], ["Sc", 0.2734, 0.2069, 0.9342], ["Sc", 0.5886, 0.634, 0.701], ["O", 0.1549, 0.1726, 0.9761], ["O", 0.8245, 0.9089, 0.8539], ["Sc", 0.9007, 0.7321, 0.7295], ["Sc", 0.6223, 0.1521, 0.5452], ["O", 0.2683, 0.6785, 0.5052], ["O", 0.9, 0.7055, 0.8919], ["O", 0.7859, 0.1748, 0.5668], ["O", 0.6477, 0.6042, 0.6408], ["Sc", 0.5003, 0.3962, 0.8375], ["O", 0.8808, 0.5872, 0.688], ["O", 0.9, 0.8721, 0.4805], ["O", 0.5569, 0.6238, 0.9713], ["O", 0.2806, 0.9455, 0.5579], ["O", 0.972, 0.3484, 0.949], ["O", 0.5709, 0.4343, 0.9002], ["O", 0.3137, 0.0258, 0.9313], ["Sc", 0.4229, 0.5343, 0.9252], ["Sc", 0.9118, 0.7827, 0.5414], ["Sc", 0.9219, 0.9404, 0.6427], ["O", 0.4009, 0.8553, 0.9767], ["Sc", 0.2979, 0.1203, 0.7325], ["O", 0.2288, 0.4993, 0.6466], ["O", 0.3535, 0.4798, 0.8634], ["Sc", 0.1811, 0.8261, 0.5957], ["O", 0.4565, 0.4442, 0.7786], ["Sc", 0.1, 0.2136, 0.8304], ["O", 0.6147, 0.1375, 0.9711], ["Sc", 0.1302, 0.3856, 0.5982], ["O", 0.2681, 0.2921, 0.7264], ["O", 0.8764, 0.3757, 0.4764], ["O", 0.4335, 0.5238, 0.697], ["O", 0.9098, 0.3182, 0.7039], ["O", 0.3047, 0.7203, 0.7108], ["Sc", 0.4248, 0.0954, 0.823], ["O", 0.5343, 0.592, 0.5018], ["O", 0.1245, 0.3861, 0.8139], ["O", 0.9708, 0.305, 0.5735], ["O", 0.9316, 0.928, 0.5783], ["O", 0.7469, 0.8897, 0.6547], ["Sc", 0.3336, 0.6469, 0.6527], ["O", 0.2404, 0.0937, 0.8126], ["Sc", 0.2054, 0.9175, 0.8077], ["O", 0.6863, 0.4296, 0.8225], ["O", 0.0818, 0.6116, 0.974], ["O", 0.9621, 0.1856, 0.8715], ["Sc", 0.8133, 0.0826, 0.8713], ["O", 0.1283, 0.1324, 0.5843], ["Sc", 0.916, 0.293, 0.6411], ["O", 0.5523, 0.7662, 0.5631], ["O", 0.5655, 0.9663, 0.7202], ["Sc", 0.9576, 0.8004, 0.8372], ["O", 0.6863, 0.263, 0.5004], ["Al", 0.7036, 0.9032, 0.709], ["O", 0.2261, 0.6169, 0.7979], ["O", 0.6798, 0.2625, 0.7482], ["Sc", 0.433, 0.8476, 0.7247], ["O", 0.1538, 0.7149, 0.6498], ["O", 0.7167, 0.7521, 0.7291], ["Al", 0.8985, 0.3023, 0.9032], ["Sc", 0.8213, 0.3397, 0.5379], ["O", 0.5057, 0.7697, 0.669], ["O", 0.025, 0.5664, 0.4997], ["Sc", 0.9632, 0.0374, 0.749], ["O", 0.2225, 0.4861, 0.5537], ["Sc", 0.5397, 0.3584, 0.731], ["O", 0.3324, 0.7333, 0.5961], ["O", 0.3964, 0.8761, 0.4807], ["Sc", 0.7414, 0.5769, 0.7887], ["Sc", 0.5944, 0.4202, 0.6164], ["Al", 0.8176, 0.4458, 0.7089], ["O", 0.5699, 0.8455, 0.8908], ["Sc", 0.0769, 0.2908, 0.7266], ["Sc", 0.9536, 0.1094, 0.5674], ["O", 0.3969, 0.3992, 0.4823], ["O", 0.069, 0.6855, 0.7295], ["O", 0.8847, 0.4403, 0.8767], ["O", 0.7626, 0.401, 0.651], ["Sc", 0.7227, 0.5204, 0.8817], ["Sc", 0.0754, 0.5662, 0.6754], ["O", 0.5163, 0.0434, 0.5897], ["O", 0.1295, 0.806, 0.8526], ["Sc", 0.9725, 0.5571, 0.9184]]}, "structure_after_r2scan": {"lattice_angstrom": [[11.336, 0.0, 0.0], [0.0, 11.336, 0.0], [0.0, 0.0, 31.342]], "sites_fractional": [["Ga", 0.9848, 0.9866, 0.4583], ["Ga", 0.2944, 0.2733, 0.4586], ["Ga", 0.9805, 0.4777, 0.4541], ["Ga", 0.2861, 0.7627, 0.4574], ["Ga", 0.4953, 0.9749, 0.4531], ["Ga", 0.7592, 0.2738, 0.449], ["Ga", 0.4876, 0.4972, 0.4546], ["Ga", 0.7928, 0.7636, 0.451], ["As", 0.1336, 0.3689, 0.4135], ["As", 0.385, 0.1242, 0.4107], ["As", 0.1325, 0.8759, 0.4142], ["As", 0.377, 0.6266, 0.4066], ["As", 0.6235, 0.3865, 0.4066], ["As", 0.874, 0.1227, 0.4104], ["As", 0.6364, 0.868, 0.4094], ["As", 0.8847, 0.619, 0.405], ["Ga", 0.0044, 0.2486, 0.3648], ["Ga", 0.2509, 0.0021, 0.3646], ["Ga", 0.0083, 0.753, 0.3634], ["Ga", 0.2471, 0.4987, 0.3636], ["Ga", 0.5029, 0.2514, 0.3626], ["Ga", 0.7507, 0.001, 0.3627], ["Ga", 0.5044, 0.7497, 0.3623], ["Ga", 0.7511, 0.5045, 0.3607], ["As", 0.125, 0.125, 0.3165], ["As", 0.375, 0.375, 0.3165], ["As", 0.125, 0.625, 0.3165], ["As", 0.375, 0.875, 0.3165], ["As", 0.625, 0.125, 0.3165], ["As", 0.875, 0.375, 0.3165], ["As", 0.625, 0.625, 0.3165], ["As", 0.875, 0.875, 0.3165], ["Ga", 0.0, 0.0, 0.2713], ["Ga", 0.25, 0.25, 0.2713], ["Ga", 0.0, 0.5, 0.2713], ["Ga", 0.25, 0.75, 0.2713], ["Ga", 0.5, 0.0, 0.2713], ["Ga", 0.75, 0.25, 0.2713], ["Ga", 0.5, 0.5, 0.2713], ["Ga", 0.75, 0.75, 0.2713], ["As", 0.125, 0.375, 0.2261], ["As", 0.375, 0.125, 0.2261], ["As", 0.125, 0.875, 0.2261], ["As", 0.375, 0.625, 0.2261], ["As", 0.625, 0.375, 0.2261], ["As", 0.875, 0.125, 0.2261], ["As", 0.625, 0.875, 0.2261], ["As", 0.875, 0.625, 0.2261], ["Ga", 0.0, 0.25, 0.1808], ["Ga", 0.25, 0.0, 0.1808], ["Ga", 0.0, 0.75, 0.1808], ["Ga", 0.25, 0.5, 0.1808], ["Ga", 0.5, 0.25, 0.1808], ["Ga", 0.75, 0.0, 0.1808], ["Ga", 0.5, 0.75, 0.1808], ["Ga", 0.75, 0.5, 0.1808], ["As", 0.125, 0.125, 0.1356], ["As", 0.375, 0.375, 0.1356], ["As", 0.125, 0.625, 0.1356], ["As", 0.375, 0.875, 0.1356], ["As", 0.625, 0.125, 0.1356], ["As", 0.875, 0.375, 0.1356], ["As", 0.625, 0.625, 0.1356], ["As", 0.875, 0.875, 0.1356], ["Ga", 0.9952, 0.0051, 0.0856], ["Ga", 0.246, 0.2519, 0.0897], ["Ga", 0.9923, 0.5026, 0.0905], ["Ga", 0.2455, 0.7552, 0.0906], ["Ga", 0.5042, 0.9947, 0.0897], ["Ga", 0.7529, 0.2513, 0.086], ["Ga", 0.4951, 0.4997, 0.0895], ["Ga", 0.7462, 0.7572, 0.0902], ["As", 0.1171, 0.3794, 0.0462], ["As", 0.3668, 0.1102, 0.0464], ["As", 0.131, 0.8801, 0.0383], ["As", 0.356, 0.6195, 0.0475], ["As", 0.6186, 0.3792, 0.0404], ["As", 0.8737, 0.129, 0.0352], ["As", 0.6291, 0.877, 0.0402], ["As", 0.8503, 0.6204, 0.044], ["Ga", 0.0206, 0.2545, 0.9937], ["Ga", 0.2952, 0.9702, 0.9907], ["Ga", 0.0169, 0.7151, 0.0119], ["Ga", 0.2104, 0.5192, 0.9982], ["Ga", 0.5027, 0.2225, 0.005], ["Ga", 0.7259, 0.0244, 0.9869], ["Ga", 0.4898, 0.7373, 0.0065], ["Ga", 0.6918, 0.5376, 0.9906], ["O", 0.1031, 0.2752, 0.6571], ["Sc", 0.8219, 0.544, 0.6228], ["Al", 0.1983, 0.4064, 0.8626], ["O", 0.2703, 0.9128, 0.7449], ["Al", 0.1411, 0.5973, 0.5293], ["O", 0.7895, 0.6959, 0.5872], ["O", 0.7516, 0.2252, 0.9068], ["O", 0.5263, 0.2697, 0.5769], ["Sc", 0.751, 0.8093, 0.902], ["O", 0.9368, 0.0964, 0.639], ["O", 0.3674, 0.8873, 0.8436], ["O", 0.9875, 0.4701, 0.6241], ["O", 0.904, 0.6651, 0.7945], ["O", 0.9721, 0.1918, 0.78], ["Sc", 0.5394, 0.8037, 0.8298], ["Sc", 0.2949, 0.3269, 0.6712], ["O", 0.4302, 0.2636, 0.9537], ["O", 0.3002, 0.2786, 0.6036], ["Sc", 0.3571, 0.5768, 0.7585], ["Sc", 0.2306, 0.65, 0.8611], ["O", 0.7819, 0.9923, 0.7402], ["O", 0.1162, 0.5292, 0.8827], ["Sc", 0.1975, 0.0701, 0.5332], ["O", 0.5665, 0.9664, 0.8136], ["O", 0.4899, 0.3006, 0.6645], ["O", 0.8672, 0.4499, 0.7672], ["O", 0.1983, 0.2613, 0.8819], ["Sc", 0.4526, 0.9114, 0.5469], ["Sc", 0.5766, 0.2404, 0.917], ["O", 0.4762, 0.71, 0.7718], ["Sc", 0.3695, 0.354, 0.5502], ["O", 0.4481, 0.1324, 0.7687], ["O", 0.6739, 0.6547, 0.8437], ["O", 0.7722, 0.962, 0.9351], ["O", 0.3139, 0.1167, 0.6691], ["O", 0.2903, 0.4639, 0.9535], ["Sc", 0.7955, 0.2872, 0.7923], ["Sc", 0.6678, 0.6155, 0.5406], ["Sc", 0.6323, 0.7662, 0.6219], ["Sc", 0.4363, 0.1623, 0.6232], ["O", 0.0995, 0.4487, 0.7282], ["O", 0.1014, 0.0906, 0.7174], ["Sc", 0.1373, 0.0948, 0.6501], ["O", 0.7301, 0.4583, 0.5693], ["Sc", 0.4023, 0.8577, 0.911], ["O", 0.6707, 0.484, 0.7297], ["O", 0.4584, 0.4943, 0.5842], ["Sc", 0.056, 0.5272, 0.7807], ["O", 0.9623, 0.8672, 0.7059], ["O", 0.1156, 0.9164, 0.6457], ["O", 0.7776, 0.5442, 0.942], ["O", 0.0342, 0.059, 0.5081], ["O", 0.4868, 0.208, 0.8617], ["Sc", 0.4025, 0.6306, 0.5486], ["O", 0.5506, 0.0168, 0.5064], ["Sc", 0.6332, 0.0754, 0.7675], ["Sc", 0.1457, 0.8081, 0.7021], ["O", 0.0735, 0.7149, 0.5595], ["O", 0.3638, 0.6859, 0.9017], ["O", 0.7441, 0.1358, 0.8187], ["O", 0.2816, 0.2142, 0.5141], ["O", 0.7752, 0.6878, 0.5025], ["O", 0.0253, 0.9173, 0.7943], ["Sc", 0.2698, 0.1958, 0.9353], ["Sc", 0.5896, 0.6214, 0.7002], ["O", 0.1479, 0.1703, 0.9762], ["O", 0.8238, 0.8985, 0.8555], ["Sc", 0.8987, 0.7173, 0.731], ["Sc", 0.6198, 0.1398, 0.5454], ["O", 0.2652, 0.6683, 0.5058], ["O", 0.9005, 0.6986, 0.8947], ["O", 0.7827, 0.1625, 0.5679], ["O", 0.6433, 0.5909, 0.64], ["Sc", 0.4937, 0.3785, 0.8378], ["O", 0.8767, 0.5739, 0.6881], ["O", 0.897, 0.8638, 0.4808], ["O", 0.5533, 0.6163, 0.971], ["O", 0.2789, 0.9305, 0.5591], ["O", 0.9642, 0.3469, 0.9492], ["O", 0.5644, 0.4231, 0.8997], ["O", 0.3116, 0.0177, 0.9332], ["Sc", 0.4232, 0.528, 0.9245], ["Sc", 0.9085, 0.7699, 0.5414], ["Sc", 0.9168, 0.924, 0.6441], ["O", 0.3955, 0.8425, 0.9764], ["Sc", 0.2898, 0.106, 0.7372], ["O", 0.2271, 0.4776, 0.6492], ["O", 0.3463, 0.4638, 0.8637], ["Sc", 0.1808, 0.8101, 0.5973], ["O", 0.4518, 0.4289, 0.7789], ["Sc", 0.0925, 0.1987, 0.8313], ["O", 0.6103, 0.133, 0.9728], ["Sc", 0.1254, 0.3705, 0.5978], ["O", 0.2584, 0.2763, 0.7301], ["O", 0.8744, 0.368, 0.4768], ["O", 0.4404, 0.5164, 0.6994], ["O", 0.9046, 0.3047, 0.7039], ["O", 0.3021, 0.7024, 0.7118], ["Sc", 0.4207, 0.0688, 0.8266], ["O", 0.5302, 0.5806, 0.5025], ["O", 0.1156, 0.3714, 0.8151], ["O", 0.9685, 0.289, 0.5747], ["O", 0.923, 0.9131, 0.5796], ["O", 0.7433, 0.8701, 0.6574], ["Sc", 0.3311, 0.6249, 0.6541], ["O", 0.231, 0.0832, 0.8102], ["Sc", 0.2013, 0.9066, 0.8083], ["O", 0.6797, 0.4186, 0.8226], ["O", 0.0787, 0.607, 0.9749], ["O", 0.9558, 0.1755, 0.8733], ["Sc", 0.8072, 0.0725, 0.8728], ["O", 0.1231, 0.1117, 0.5857], ["Sc", 0.9103, 0.278, 0.6414], ["O", 0.5473, 0.7535, 0.5633], ["O", 0.5612, 0.9473, 0.7228], ["Sc", 0.9563, 0.7877, 0.8393], ["O", 0.6856, 0.2504, 0.5006], ["Al", 0.699, 0.8859, 0.7116], ["O", 0.2208, 0.6003, 0.7989], ["O", 0.6686, 0.251, 0.7494], ["Sc", 0.4272, 0.8316, 0.7265], ["O", 0.1513, 0.6962, 0.6509], ["O", 0.7134, 0.7356, 0.7327], ["Al", 0.8919, 0.294, 0.9037], ["Sc", 0.8194, 0.326, 0.5381], ["O", 0.5048, 0.7571, 0.6703], ["O", 0.0189, 0.5626, 0.5001], ["Sc", 0.9568, 0.0222, 0.7509], ["O", 0.2162, 0.4748, 0.554], ["Sc", 0.5359, 0.3554, 0.729], ["O", 0.33, 0.7147, 0.5981], ["O", 0.392, 0.8696, 0.4805], ["Sc", 0.7385, 0.5671, 0.7893], ["Sc", 0.5879, 0.4063, 0.6164], ["Al", 0.8149, 0.4332, 0.7094], ["O", 0.5699, 0.8352, 0.8932], ["Sc", 0.0681, 0.2739, 0.7289], ["Sc", 0.9495, 0.0927, 0.5682], ["O", 0.3925, 0.3886, 0.4821], ["O", 0.0656, 0.6683, 0.7307], ["O", 0.8786, 0.4311, 0.8767], ["O", 0.7576, 0.3875, 0.6514], ["Sc", 0.7165, 0.5078, 0.8816], ["Sc", 0.0716, 0.5487, 0.6763], ["O", 0.5132, 0.0308, 0.5898], ["O", 0.1322, 0.7915, 0.853], ["Sc", 0.9655, 0.5442, 0.9208]]}, "definitions": "The barrier for holes is the channel's valence edge less the insulator's, and that for electrons is the insulator's conduction edge less the channel's. By our own rule, the glass's valence edge passes over one filled level for every 20 anions, which in oxides usually puts it 0.2 to 0.7 eV under the highest, and with nitrogen can put it further. Its conduction edge passes over up to as many empty levels that are spread over fewer than ten atoms.", "run_times": ["r²SCAN and HSE06 on the channel's crystal in our DFT code (8 atoms): 46 s on 16 vCPUs (Intel Xeon).", "melt, quench and vibrations of the glass with PET-MAD, 6 runs (105 atoms): 1,690 to 1,758 s each on 4 vCPUs (AMD EPYC).", "r²SCAN relaxation of the glass in our DFT code, 6 runs (105 atoms): 90 to 302 s each on 16 vCPUs (AMD EPYC, Intel Xeon).", "levels of the glass in our DFT code, once with HSE06 and twice with dielectric-dependent PBE0, 6 runs (105 atoms): 228 to 776 s each on 16 vCPUs (AMD EPYC, Intel Xeon).", "melt and quench of the insulator on the channel with PET-MAD, 10 runs (235 atoms): 627 to 3,655 s each on 16 vCPUs (AMD EPYC, Intel Xeon).", "r²SCAN relaxation of the stack in our DFT code, 10 runs (235 atoms): 264 to 605 s each on 16 vCPUs (Intel Xeon)."]}